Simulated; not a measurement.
{"formula": "AgSb2F11", "space_group": "I4/mcm", "property": "electronic permittivity and Born charges", "method": {"name": "HSE06 perturbation theory, with the ions held, on the structure from r²SCAN", "program": "dft", "known_error": "In our tests of HSE06 on 19 crystals without moments, the electronic permittivity was typically 2% from the measured one, and at worst 35% too low."}, "notes": ["The indices and the reflectance, at normal incidence, hold well below the gap and above the vibrations, and the polarisability is by Clausius and Mossotti's relation. A single permittivity is a mean over directions, and the single index and the reflectance follow from the mean electronic permittivity. The principal indices are listed lowest first, and the birefringence is their spread.", "Tensors have x along a and y in the plane of a and b, and a Born tensor is that of the atom at its site's listed position, with a row for each direction of the field. An element's sites are numbered in the structure's order.", "The structure's stability wasn't tested in HSE06.", "The values leave out spin–orbit coupling.", "The remaining notes are on the crystal's structure and ground state.", "r²SCAN puts Cu's and Ag's filled d levels too high, so such a compound's gap is typically 1 to 2 eV too narrow, and can close.", "With spin–orbit coupling a gap in r²SCAN is usually too narrow, so it needn't be nearer the real one than the gap without."], "structure": {"cell": {"a": 9.122, "c": 10.527}, "sites": [["Ag", "4a", 0, 0, 0.25], ["Sb", "8h", 0.1594, 0.6594, 0], ["F", "4d", 0, 0.5, 0], ["F", "8h", 0.3032, 0.8032, 0], ["F", "32m", 0.0519, 0.2428, 0.3728]], "relaxed_in": "r²SCAN", "starting_structure": "a calculated one from the Alexandria database"}, "values": {"electronic_permittivity": 2.1, "refractive_index": 1.45, "principal_refractive_indices": [1.435, 1.455, 1.455], "birefringence": 0.019, "reflectance_below_the_gap": 0.034, "electronic_polarisability_Å3_per_formula_unit": 14.0, "electronic_permittivity_tensor": [[2.12, 0, 0], [0, 2.12, 0], [0, 0, 2.06]], "born_charges_e": [{"site": "Ag", "mean": 1.43, "tensor": [[1.46, 0, 0], [0, 1.46, 0], [0, 0, 1.36]]}, {"site": "Sb", "mean": 4.26, "tensor": [[4.46, 0.2, 0], [0.2, 4.46, 0], [0, 0, 3.85]]}, {"site": "F1", "mean": -1.3, "tensor": [[-1.69, -1.0, 0], [-1.0, -1.69, 0], [0, 0, -0.52]]}, {"site": "F2", "mean": -0.82, "tensor": [[-0.95, -0.3, 0], [-0.3, -0.95, 0], [0, 0, -0.55]]}, {"site": "F3", "mean": -0.88, "tensor": [[-0.81, -0.2, -0.23], [-0.18, -0.89, -0.27], [-0.21, -0.3, -0.93]]}]}, "ground_state": {"method": "r²SCAN", "program": "dft", "energy_above_hull_meV_per_atom": 18, "magnetic_order": "none"}, "run_times": {"this_property": ["HSE06 single point (28 atoms, 16 k-points): 22 s on 16 vCPUs (AMD EPYC).", "HSE06 DFPT permittivity and Born charges with their ground state (28 atoms, 16 k-points, further k-points of its own for the field's response): 3.0 min on 32 vCPUs (Intel Xeon).", "Together these used 1.7 vCPU-hours."]}}